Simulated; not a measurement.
{"film": "amorphous In–Ga–Zn oxide (In:Ga:Zn = 5:1:3)", "defect": "an oxygen vacancy", "method": "Plane-wave PAW DFT in VASP 6.6.1, with the potentials In_d, Ga_d_GW, Zn, O and H, at 450 eV, in a periodic amorphous cell of about 72 metal atoms, made self-consistent at the one k-point (¼, ¼, ¼). Each run begins with a rough one in PBEsol, which in a charged cell gives a BRMIX warning, as it starts from neutral atoms. Every run is a single point at a structure that r²SCAN relaxed in our DFT code, in a cell that a learned potential had quenched. A defect's structure is a minimum from a search about one site. It needn't be the lowest there, nor its charge the stable one. The cell has one defect for about 100 O, and a uniform background cancels any charge. Its O are matched to the perfect film's by the least movement, which also names any vacant site, and a distance from the defect is from the nearest of that site and its H. The O K edge is the absorption of X-rays by one O's 1s electron, in the dipole approximation, as the mean of three polarisations. The cell is made self-consistent, without spin, with a whole 1s electron or half of one taken from that O and from the cell, in the meta-GGA r²SCAN or LAK. With that density held, the empty levels are found at four special k-points. A line's energy is its level, plus the cost in total energy of the whole hole in the same functional, plus one constant for each method, which puts crystalline ZnO's highest peak at 537.6 eV, the median of seven published spectra, which span 1.1 eV. Lines are Gaussians, 1 eV wide at half height, and there are no vibrations or excitations of a second electron. Everything is for 528 to 548 eV. The edge is where the cross-section first reaches 0.25 Mb, the mean energy is weighted by it, and a peak is a maximum that stands out by 3% of the highest. An initial-state shift is the depth of r²SCAN's 1s level with no hole, less the mean in the perfect cell. For that, the levels of the half of the atoms that lie furthest from the defect are aligned with the perfect cell's. The O is the hydroxyl's, or at a vacancy the one within 4 Å whose level the vacancy changes most, up or down. It's compared with the O at the same site of the perfect film. A film's spectrum would be the mean over all its O. The initial-state shifts aren't corrected for the charged defect's periodic images or background. In, Ga and Zn count as bonded to O within 2.65, 2.35 and 2.5 Å, and to H within 2.45, 2.2 and 2.25, and H to O within 1.3.", "film's_making": "The film is modelled by 6 cubic, periodic and stoichiometric cells of 168 atoms, with no surface and no hydrogen of their own. A learned potential cooled each from a melt, at 10 K/ps from 1,900 to 700 K, at no pressure. 2 more of this film's cells were dropped for beginning to crystallise. r²SCAN relaxed the cells to zero pressure, though a cube keeps a shear stress of about 1 GPa, and aged them: it put a vacancy (neutral, and +2) or a proton at each O, or a hydride beside each metal atom, relaxed, undid that and relaxed again, and kept any form that was over 0.04 eV lower with no O–O or metal–metal bond. A wider search can still find lower ones. A sputtered or ALD film isn't made so, and its structure may differ.", "known_errors": "At three sites in r²SCAN with a whole hole, a 3×3×3 mesh in place of the four k-points changed the cross-section by 1% on average, and moved the edge and peaks by at most 0.1 eV, though a faint peak can come or go. No larger cell was tried, and no second code has repeated a spectrum.", "lab_check": "Six measured peaks of crystalline β-Ga₂O₃, In₂O₃ and Mg(OH)₂ were compared with our nearest ones. On the scale that we had fixed beforehand, from the highest peaks of ZnO and MgO, r²SCAN's with a whole hole were 1.0 eV off on average, or 30% of the peaks' spacing, which misses our bar of 15%. That matched different peaks of MgO, so after seeing the spectra we set the scale here on ZnO alone. On it the miss is 0.5 eV (15%) with a whole hole in either functional, which is no fresh test. Half a hole does as well on the oxides, but gives no separate first peak in the hydroxide. The heights weren't checked, and we found no measured spectrum of a film like these or of a defect.", "series": "O K edges: oxygen vacancies in amorphous In–Ga–Zn oxide (In:Ga:Zn = 5:1:3)", "cell": {"name": "cell 2, site 113", "atoms_with_no_defect": "In40 Ga8 Zn24 O96", "side_Å": 12.97, "film's_density_g/cm³": 6.31}, "charge": "+2", "metals_about_the_vacant_site_in_the_perfect_film": "InGaZn2", "atoms_within_4_Å_of_the_defect_or_described_below,_by_their_numbers_in_this_cell,_xyz_in_Å": "the vacant site: 0.00 0.00 0.00; Zn 56: 0.12 1.69 -1.12; O 90: 0.09 -2.01 -1.09; Zn 54: -1.53 -1.08 -1.32; O 82: 1.50 0.66 -1.99; In 36: 2.16 -1.06 -0.93; O 151: -1.10 1.53 1.98; O 76: -1.38 0.64 -2.30; O 80: -0.31 -1.71 2.25; O 89: 1.29 2.50 0.41; Ga 45: -0.43 0.06 2.90; O 124: 1.44 0.26 2.79; O 85: 3.14 0.33 0.41; Ga 47: 2.32 1.43 1.66; O 72: -1.38 2.88 -0.51; O 109: 2.16 -2.32 0.77; O 137: -3.07 -1.30 -0.20; In 37: 0.28 -3.28 0.63; Zn 70: -2.77 1.70 -1.49; In 7: -0.22 3.57 1.52", "about_this_form": ["The film doesn't go back once this defect is undone, so its changes include a lasting rearrangement."], "O": "atom 151", "is": "the most changed O within 4 Å", "neighbours_(and_how_many_O_each_metal_has)": "Ga at 1.86 Å (4 O), In at 2.10 Å (5 O), In at 2.27 Å (6 O)", "from_the_defect_Å": 2.73, "in_the_perfect_film": "Ga at 1.84 Å (4 O), Zn at 2.00 Å (4 O), In at 2.20 Å (6 O), In at 2.44 Å (6 O)", "moved_from_there_Å": 0.29, "initial-state_shift_in_r²SCAN_eV": -0.18, "of_which_the_change_from_the_perfect_film_eV": -0.69, "absorption_in_the_perfect_film": {"cross-section_in_Mb_at_every_0.5_eV_from_528_eV": {"r²SCAN, whole hole": "0.00 0.00 0.00 0.00 0.00 0.00 0.02 0.07 0.20 0.44 0.84 1.14 1.10 0.85 0.71 0.71 0.70 0.76 0.89 0.93 0.82 0.65 0.58 0.59 0.58 0.53 0.50 0.49 0.48 0.44 0.37 0.29 0.29 0.30 0.30 0.30 0.31 0.32 0.33 0.32 0.29", "r²SCAN, half a hole": "0.00 0.00 0.00 0.00 0.00 0.02 0.05 0.11 0.21 0.37 0.65 1.01 1.22 1.01 0.80 0.73 0.75 0.91 1.05 1.12 1.02 0.83 0.78 0.77 0.72 0.68 0.67 0.65 0.61 0.55 0.43 0.37 0.38 0.38 0.36 0.36 0.37 0.39 0.37 0.32 0.31", "LAK, whole hole": "0.00 0.00 0.00 0.00 0.00 0.00 0.02 0.09 0.23 0.50 0.87 1.10 1.04 0.83 0.70 0.69 0.67 0.73 0.84 0.87 0.77 0.62 0.56 0.58 0.58 0.52 0.49 0.47 0.46 0.44 0.37 0.29 0.28 0.30 0.29 0.29 0.30 0.31 0.32 0.30 0.28"}, "peaks_in_eV_(and_Mb)": {"r²SCAN, whole hole": "533.7 (1.17), 537.4 (0.93), 547.1 (0.33)", "r²SCAN, half a hole": "534.0 (1.22), 537.5 (1.12)", "LAK, whole hole": "533.6 (1.11), 537.3 (0.88), 547.1 (0.32)"}, "edge_eV": {"r²SCAN, whole hole": 532.14, "r²SCAN, half a hole": 532.15, "LAK, whole hole": 532.05}, "mean_energy_eV": {"r²SCAN, whole hole": 538.37, "r²SCAN, half a hole": 538.64, "LAK, whole hole": 538.32}}, "absorption_with_the_defect": {"cross-section_in_Mb_at_every_0.5_eV_from_528_eV": {"r²SCAN, whole hole": "0.00 0.00 0.00 0.00 0.01 0.05 0.12 0.24 0.44 0.72 1.03 1.19 0.97 0.62 0.51 0.50 0.59 0.73 0.82 0.76 0.64 0.59 0.65 0.66 0.57 0.52 0.49 0.44 0.39 0.32 0.27 0.27 0.29 0.34 0.37 0.38 0.38 0.35 0.30 0.28 0.30", "r²SCAN, half a hole": "0.00 0.00 0.00 0.01 0.04 0.09 0.16 0.27 0.42 0.59 0.88 1.19 1.05 0.77 0.63 0.62 0.74 0.90 0.99 0.89 0.76 0.76 0.85 0.81 0.73 0.69 0.63 0.58 0.48 0.37 0.33 0.33 0.37 0.41 0.42 0.45 0.43 0.36 0.31 0.31 0.35", "LAK, whole hole": "0.00 0.00 0.00 0.00 0.01 0.05 0.14 0.26 0.49 0.78 1.03 1.12 0.91 0.62 0.52 0.50 0.57 0.69 0.78 0.73 0.60 0.56 0.62 0.65 0.56 0.50 0.47 0.43 0.39 0.32 0.26 0.26 0.29 0.33 0.35 0.37 0.38 0.34 0.29 0.28 0.30"}, "peaks_in_eV_(and_Mb)": {"r²SCAN, whole hole": "533.5 (1.19), 537.1 (0.82), 539.3 (0.67), 545.9 (0.39)", "r²SCAN, half a hole": "533.6 (1.21), 537.0 (0.99), 539.1 (0.86), 545.6 (0.45)", "LAK, whole hole": "533.4 (1.12), 537.1 (0.78), 539.3 (0.65), 545.9 (0.38)"}, "edge_eV": {"r²SCAN, whole hole": 531.53, "r²SCAN, half a hole": 531.41, "LAK, whole hole": 531.45}, "mean_energy_eV": {"r²SCAN, whole hole": 538.18, "r²SCAN, half a hole": 538.37, "LAK, whole hole": 538.13}}, "change_from_the_perfect_film_eV": {"edge": {"r²SCAN, whole hole": -0.61, "r²SCAN, half a hole": -0.74, "LAK, whole hole": -0.6}, "mean energy": {"r²SCAN, whole hole": -0.2, "r²SCAN, half a hole": -0.27, "LAK, whole hole": -0.2}}, "run_times": ["r²SCAN ground state, with core levels and field gradients, in VASP, 2 runs (167 to 168 atoms): 593 to 594 s each on 16 vCPUs (Intel Xeon).", "r²SCAN single point with a core hole, and its absorption at that density, in VASP, 2 runs (167 to 168 atoms): 2,062 to 2,484 s each on 16 vCPUs (AMD EPYC).", "r²SCAN single point with half a core hole, and its absorption at that density, in VASP, 2 runs (167 to 168 atoms): 1,825 to 2,080 s each on 16 vCPUs (AMD EPYC, Intel Xeon).", "LAK single point with a core hole, and its absorption at that density, in VASP, 2 runs (167 to 168 atoms): 2,099 to 3,049 s each on 16 vCPUs (AMD EPYC, Intel Xeon).", "LAK ground state, with core levels and field gradients, in VASP, 2 runs (167 to 168 atoms): 1,091 to 1,483 s each on 16 vCPUs (AMD EPYC)."]}